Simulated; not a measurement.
{"formula": "MoOCl3", "space_group": "P2_1/c", "property": "band gap", "method": {"name": "HSE06, without phonons or spin–orbit coupling", "program": "dft", "known_error": "In our one test on a magnet of a 4d or 5d metal HSE06's gap was about 2 eV wider than the measured one, and in 44 magnetic insulators of 3d metals it missed by 0.7 eV on average."}, "notes": ["Those differ slightly, which adds to the error of any difference between the runs, and can by itself fail a check.", "Excitations within a partly filled d shell can absorb light far below this gap.", "An atomic sphere holds only a third to three quarters of a 4d or 5d ion's spin.", "Coordinates of k are in the reciprocal axes of the conventional cell.", "The remaining notes are on the crystal's structure and ground state.", "A real form can lie above another if it is made at high pressure or temperature. DFT can also misrank two forms, as r²SCAN puts rutile above anatase, and hcp Co above bcc.", "r²SCAN+U+rVV10 can choose the wrong magnetic order, or give one to a crystal that really has none.", "A U can give moments to a compound with one d electron that really has none, as it does the metal SrVO₃, and VO₂, whose ions really pair."], "caution": "The crystal's structure or ground state is in some doubt; see the notes after the results.", "structure": {"cell": {"a": 5.664, "b": 13.389, "c": 6.04, "beta": 92.32}, "sites": [["Mo", "4e", 0.0132, 0.1585, 0.3077], ["O", "4e", 0.1795, 0.5767, 0.1056], ["Cl", "4e", 0.1917, 0.6908, 0.5557], ["Cl", "4e", 0.2739, 0.1829, 0.6162], ["Cl", "4e", 0.289, 0.0622, 0.1413]], "relaxed_in": "r²SCAN+U+rVV10 (U = 2.7 eV on Mo)", "starting_structure": "a measured one from the Crystallography Open Database"}, "values": {"band_gap_eV": 2.71, "gap_type": "direct", "valence_top_at": "zone-boundary point k = (0.5, 0.5, 0)", "conduction_bottom_at": "zone-boundary point k = (0.5, 0.5, 0)", "least_direct_gap_eV": 2.71, "sizes_of_the_largest_moments_within_atomic_spheres_μB": {"Mo": 0.38}}, "ground_state": {"method": "r²SCAN+U+rVV10", "program": "dft", "energy_above_hull_meV_per_atom": 27, "band_gap_eV": 2.53, "magnetic_order": "antiferromagnetic", "kind_of_order_is_decided_in_this_method": false}, "notes_on_the_results": {"notes": ["The valence bands are as high at a point near k = (0.25, 0.5, 0), to within 0.01 eV.", "The conduction bands are as low at a point near k = (0.25, 0.5, −0.5), to within 0.01 eV.", "The remaining notes are on the crystal's structure and ground state.", "The crystal lies 27 meV per atom above another structure of this formula, one from our own calculations in space group P-42_1m.", "The magnetic order is undecided, since the lowest states are too close to rank with confidence.", "The gap depends on the order: in r²SCAN+U+rVV10 and on the same k-points, another state, with a net moment of 1.0 μB per formula unit, has a gap that is 0.06 eV narrower.", "The gap in r²SCAN+U+rVV10 may be too narrow, but a U on Mo or W can also open a gap in a crystal that is really a metal."]}, "run_times": {"this_property": ["HSE06 single point with band energies (20 atoms, 16 k-points, bands at 4 k-points, spin-polarised): 97 s on 16 vCPUs (AMD EPYC).", "PBEsol+U single point, 2 runs (20 atoms, 8 k-points, spin-polarised): 13 to 28 s each on 4 vCPUs (AMD EPYC).", "PBEsol+U search for the lowest filling of the orbitals (20 atoms, 8 k-points, spin-polarised, light settings): 29 s on 4 vCPUs (AMD EPYC).", "HSE06 single point with band energies (20 atoms, 16 k-points, bands at 4 k-points, spin-polarised): 6.6 min on 16 vCPUs (AMD EPYC).", "Together these used 2.3 vCPU-hours."]}}